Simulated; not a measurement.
{"formula": "Cu6Fe2SnS8", "space_group": "P-4m2", "property": "shifts of the vibrations at Γ with pressure", "method": {"name": "harmonic modes at Γ, from force constants by displacements in r²SCAN, in cells with 1% less and more volume, with the shape and atoms relaxed, in the same magnetic order", "program": "The DFT code, with our own scripts for the modes and their slopes", "known_error": "We haven't tested a magnet's slopes against measurement, but in 14 insulators without moments, half of 62 measured slopes, all under 10 cm⁻¹ per GPa, were met within 0.4."}, "notes": ["A Grüneisen parameter is −d ln ν/d ln V, and a slope is that times the frequency over the bulk modulus, both at zero pressure and 0 K.", "In our tests, two codes' Grüneisen parameters differed by up to 0.15 for lines above 170 cm⁻¹, and mostly by up to 0.4 for those from 90 to 150, and none under 90 was compared. For a line near 90 cm⁻¹ that pressure softens fast, they were −5.9 and −4.4.", "Polar modes are taken at their transverse frequencies.", "The values leave out spin–orbit coupling.", "The remaining notes are on the crystal's structure and ground state.", "r²SCAN can choose the wrong magnetic order, or give one to a crystal that really has none."], "caution": "Some of these results are doubtful; see the notes after them.", "values": {"highest_mode_slope_cm-1_per_GPa": 6.3, "highest_mode_gruneisen_parameter": 1.3, "least_gruneisen_parameter_of_modes_from_50_cm-1": -1.5, "modes": [{"frequency_cm-1": 57, "symmetry": "A2", "allowed_in": "neither Raman nor infrared", "gruneisen_parameter": -1.5, "slope_cm-1_per_GPa": -1.1, "kinetic_energy_and_motion": "Cu 75%, S 25%"}, {"frequency_cm-1": 69, "symmetry": "E", "allowed_in": "Raman and infrared", "gruneisen_parameter": -0.8, "slope_cm-1_per_GPa": -0.7, "kinetic_energy_and_motion": "Cu 51%, Sn 24%, S 19%"}, {"frequency_cm-1": 78, "symmetry": "A2", "allowed_in": "neither Raman nor infrared", "gruneisen_parameter": -0.4, "slope_cm-1_per_GPa": -0.4, "kinetic_energy_and_motion": "Cu 85%, S 15%"}, {"frequency_cm-1": 87, "symmetry": "B2", "allowed_in": "Raman and infrared", "gruneisen_parameter": 0.7, "slope_cm-1_per_GPa": 0.7, "kinetic_energy_and_motion": "Sn 45%, Cu 42%"}, {"frequency_cm-1": 88, "symmetry": "E", "allowed_in": "Raman and infrared", "gruneisen_parameter": 3.7, "slope_cm-1_per_GPa": 4.2, "kinetic_energy_and_motion": "Cu 93%"}, {"frequency_cm-1": 89, "symmetry": "E", "allowed_in": "Raman and infrared", "gruneisen_parameter": 0.4, "slope_cm-1_per_GPa": 0.5, "kinetic_energy_and_motion": "Cu 66%"}, {"frequency_cm-1": 91, "symmetry": "E", "allowed_in": "Raman and infrared", "gruneisen_parameter": 0.0, "slope_cm-1_per_GPa": -0.1, "kinetic_energy_and_motion": "Cu 61%, S 15%"}, {"frequency_cm-1": 93, "symmetry": "B1", "allowed_in": "Raman", "gruneisen_parameter": 0.9, "slope_cm-1_per_GPa": 1.1, "kinetic_energy_and_motion": "Cu 81%, S 19%"}, {"frequency_cm-1": 96, "symmetry": "A1", "allowed_in": "Raman", "gruneisen_parameter": 2.1, "slope_cm-1_per_GPa": 2.6, "kinetic_energy_and_motion": "Cu 91%"}, {"frequency_cm-1": 105, "symmetry": "B2", "allowed_in": "Raman and infrared", "gruneisen_parameter": 1.5, "slope_cm-1_per_GPa": 2.0, "kinetic_energy_and_motion": "Cu 63%, S 16%"}, {"frequency_cm-1": 136, "symmetry": "E", "allowed_in": "Raman and infrared", "gruneisen_parameter": 2.2, "slope_cm-1_per_GPa": 3.9, "kinetic_energy_and_motion": "Cu 47%, Fe 33%, S 17%"}, {"frequency_cm-1": 138, "symmetry": "B2", "allowed_in": "Raman and infrared", "gruneisen_parameter": 2.2, "slope_cm-1_per_GPa": 3.9, "kinetic_energy_and_motion": "Cu 50%, Fe 39%"}, {"frequency_cm-1": 142, "symmetry": "A1", "allowed_in": "Raman", "gruneisen_parameter": 2.1, "slope_cm-1_per_GPa": 4.0, "kinetic_energy_and_motion": "Cu 98%"}, {"frequency_cm-1": 158, "symmetry": "E", "allowed_in": "Raman and infrared", "gruneisen_parameter": 1.4, "slope_cm-1_per_GPa": 2.9, "kinetic_energy_and_motion": "Cu 62%, Fe 18%"}, {"frequency_cm-1": 161, "symmetry": "B2", "allowed_in": "Raman and infrared", "gruneisen_parameter": 1.9, "slope_cm-1_per_GPa": 4.0, "kinetic_energy_and_motion": "Cu 80%, Sn 17%"}, {"frequency_cm-1": 171, "symmetry": "E", "allowed_in": "Raman and infrared", "gruneisen_parameter": 2.35, "slope_cm-1_per_GPa": 5.2, "kinetic_energy_and_motion": "Fe 52%, Cu 29%, S 18%"}, {"frequency_cm-1": 219, "symmetry": "A2", "allowed_in": "neither Raman nor infrared", "gruneisen_parameter": 2.2, "slope_cm-1_per_GPa": 6.3, "kinetic_energy_and_motion": "S 79%, Cu 21%; stretches Cu–S"}, {"frequency_cm-1": 230, "symmetry": "B2", "allowed_in": "Raman and infrared", "gruneisen_parameter": 1.33, "slope_cm-1_per_GPa": 4.0, "kinetic_energy_and_motion": "Fe 65%, S 33%"}, {"frequency_cm-1": 240, "symmetry": "E", "allowed_in": "Raman and infrared", "gruneisen_parameter": 1.76, "slope_cm-1_per_GPa": 5.5, "kinetic_energy_and_motion": "S 82%, Cu 16%; stretches Cu–S"}, {"frequency_cm-1": 249, "symmetry": "B1", "allowed_in": "Raman", "gruneisen_parameter": 1.7, "slope_cm-1_per_GPa": 5.5, "kinetic_energy_and_motion": "S 83%, Cu 17%; stretches Cu–S"}, {"frequency_cm-1": 274, "symmetry": "B2", "allowed_in": "Raman and infrared", "gruneisen_parameter": 1.78, "slope_cm-1_per_GPa": 6.4, "kinetic_energy_and_motion": "S 76%, Cu 16%; stretches Cu–S"}, {"frequency_cm-1": 284, "symmetry": "A2", "allowed_in": "neither Raman nor infrared", "gruneisen_parameter": 2.13, "slope_cm-1_per_GPa": 7.9, "kinetic_energy_and_motion": "S 81%, Cu 19%; stretches Cu–S"}, {"frequency_cm-1": 289, "symmetry": "A1", "allowed_in": "Raman", "gruneisen_parameter": 1.07, "slope_cm-1_per_GPa": 4.0, "kinetic_energy_and_motion": "S 97%"}, {"frequency_cm-1": 291, "symmetry": "E", "allowed_in": "Raman and infrared", "gruneisen_parameter": 1.63, "slope_cm-1_per_GPa": 6.2, "kinetic_energy_and_motion": "S 81%, Cu 19%; stretches Cu–S"}, {"frequency_cm-1": 293, "symmetry": "E", "allowed_in": "Raman and infrared", "gruneisen_parameter": 1.69, "slope_cm-1_per_GPa": 6.5, "kinetic_energy_and_motion": "S 89%; stretches Cu–S"}, {"frequency_cm-1": 299, "symmetry": "B1", "allowed_in": "Raman", "gruneisen_parameter": 1.53, "slope_cm-1_per_GPa": 6.0, "kinetic_energy_and_motion": "S 98%; stretches Cu–S"}, {"frequency_cm-1": 305, "symmetry": "E", "allowed_in": "Raman and infrared", "gruneisen_parameter": 1.51, "slope_cm-1_per_GPa": 6.0, "kinetic_energy_and_motion": "S 73%, Fe 24%; stretches Fe–S and Cu–S"}, {"frequency_cm-1": 305, "symmetry": "B2", "allowed_in": "Raman and infrared", "gruneisen_parameter": 1.44, "slope_cm-1_per_GPa": 5.7, "kinetic_energy_and_motion": "S 68%, Fe 30%; stretches Fe–S and Cu–S"}, {"frequency_cm-1": 312, "symmetry": "A1", "allowed_in": "Raman", "gruneisen_parameter": 1.45, "slope_cm-1_per_GPa": 5.9, "kinetic_energy_and_motion": "S 94%; stretches Cu–S"}, {"frequency_cm-1": 330, "symmetry": "A1", "allowed_in": "Raman", "gruneisen_parameter": 1.29, "slope_cm-1_per_GPa": 5.6, "kinetic_energy_and_motion": "S 98%"}, {"frequency_cm-1": 337, "symmetry": "E", "allowed_in": "Raman and infrared", "gruneisen_parameter": 1.18, "slope_cm-1_per_GPa": 5.2, "kinetic_energy_and_motion": "S 80%, Sn 19%"}, {"frequency_cm-1": 351, "symmetry": "B2", "allowed_in": "Raman and infrared", "gruneisen_parameter": 1.28, "slope_cm-1_per_GPa": 5.9, "kinetic_energy_and_motion": "S 79%"}, {"frequency_cm-1": 352, "symmetry": "A1", "allowed_in": "Raman", "gruneisen_parameter": 1.45, "slope_cm-1_per_GPa": 6.7, "kinetic_energy_and_motion": "S 100%; stretches Cu–S and Fe–S"}, {"frequency_cm-1": 354, "symmetry": "E", "allowed_in": "Raman and infrared", "gruneisen_parameter": 1.44, "slope_cm-1_per_GPa": 6.7, "kinetic_energy_and_motion": "S 67%, Fe 31%; stretches Fe–S"}, {"frequency_cm-1": 374, "symmetry": "B2", "allowed_in": "Raman and infrared", "gruneisen_parameter": 1.3, "slope_cm-1_per_GPa": 6.3, "kinetic_energy_and_motion": "S 73%, Fe 23%; stretches Fe–S"}], "bulk_modulus_GPa": 77, "percent_change_of_axes_for_1_percent_of_volume": {"a": 0.33, "c": 0.33}}, "structure": {"cell": {"a": 7.555, "c": 5.341}, "sites": [["Cu", "2g", 0, 0.5, 0.5035], ["Cu", "4h", 0.2515, 0.2515, 0], ["Fe", "1a", 0, 0, 0], ["Fe", "1d", 0, 0, 0.5], ["Sn", "1c", 0.5, 0.5, 0.5], ["S", "4j", 0.2427, 0, 0.251], ["S", "4k", 0.2358, 0.5, 0.242]], "relaxed_in": "r²SCAN", "starting_structure": "a measured one from the Crystallography Open Database"}, "ground_state": {"method": "r²SCAN", "program": "dft", "energy_above_hull_meV_per_atom": 9, "magnetic_order": "ferrimagnetic"}, "notes_on_the_results": {"notes": ["Those differ slightly, which adds to the error of any difference between the runs, and can by itself fail a check.", "A separate calculation of its harmonic spectrum, by frozen waves, found no imaginary mode at its own wavevectors.", "The remaining notes are on the crystal's structure and ground state.", "Calculated moments can open a gap as narrow as this crystal's in one that is really a metal, as r²SCAN's do in TaSe₂, though a real gap may also be wider."]}, "run_times": {"this_property": ["r²SCAN relaxation in a fixed cell, 5 runs (17 atoms, 175 k-points, spin-polarised): from 27 s (1 step) to 46 s (4 steps) on 16 vCPUs (AMD EPYC), summing to 3.0 min.", "r²SCAN finite-difference Γ-point phonons with their ground state (17 atoms, 175 k-points, spin-polarised): 9.0 min on 16 vCPUs (AMD EPYC).", "r²SCAN finite-difference Γ-point phonons with their ground state, 3 runs (17 atoms, 504 k-points, spin-polarised): 43 to 52 min each on 16 vCPUs (AMD EPYC), summing to 2.4 h.", "Together these used 41 vCPU-hours."]}}